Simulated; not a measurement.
{"material": "amorphous SiO₂/largely crystalline HfO₂ with an oxide layer of 75% Sr and 25% Y", "family": "dipole layers between amorphous silica and largely crystalline hafnia", "design": {"dopant": "Y", "codopant": "Sr", "share": 75}, "added_cations_1e14_per_cm2": {"Sr": 5.44, "Y": 1.81}, "method": "Learned potentials made this structure. NEP89 quenched the two films, and PET-MAD relaxed them, and then, with every mass set to 25 u, melted the middle of the stack at 5000 K, held it at 3200 K for 4.5 ps, cooled it to 1400 K in 9 ps and then to 100 K, and relaxed it. r²SCAN at 500 eV (PAW, Γ point, dipole correction) then relaxed it for up to 12 steps, towards 0.12 eV/Å. Atoms tagged 0 stayed where the potentials put them, and those tagged 2 moved as one body. The undoped stacks' and crystalline oxides' values were calculated beforehand in the DFT code, with the same PAW files. A threshold shift is the vacuum step of a blank, which is the same stack with a layer of HfO₂, less this stack's.", "check_against_measurements": "This method missed its check: for six elements, differences between mean shifts were 0.32 V off, where 0.25 was allowed and predicting no change gives 0.44. That supports a large change's direction, and not its size. The other quantities are unchecked. Measured with Sr alone, in other stacks: the most negative of five caps of unknown dose (Kirsch et al., Applied Physics Letters, 2008), whose shifts were 0.25 to 0.6 V in size (Sivasubramani et al., VLSI Symposium 2007). Measured with Y alone, in other stacks: −0.14 V for 0.1 nm of its oxide, and −0.22 V for 0.7 nm (Zheng et al., IEEE Transactions on Electron Devices, 2022).", "limits": "There is no silicon channel, gate metal or fixed charge, and the layer was put at the interface by hand. The potentials have no explicit long-range electrostatics. PET-MAD's energies favour large dipoles more than r²SCAN's do, so it probably exaggerates differences between layers. The slab's free faces can set its gap. The melt's height is fixed by an assumed volume for each oxide, which the added thickness mostly repeats.", "note": "This is one small glass. Its step scatters from glass to glass by 0.6 to 1.2 V, depending on the layer, so only the mean of many is a prediction. A state's shares are as the DFT code divides it among the atoms, and another division would give other shares.", "zero_of_the_shifts": "The blank only adds HfO₂ to HfO₂, which should shift nothing, yet its vacuum step lies 0.26 ± 0.05 V from that of the stack with no layer, for an unknown cause. So the zero of these shifts is unsure by about that much, and those from the blank were mostly more negative than the measured ones.", "threshold_shift_of_all_cells_V": {"mean": -1.021, "standard_error": 0.069, "cells": 126, "mean_from_the_stack_with_no_layer": -0.76}, "r2SCAN": {"vacuum_step_hafnia_less_silica_eV": -1.783, "slab_gap_eV": 3.78, "highest_filled_state_shares": {"O": 0.94, "Si": 0.01, "Hf": 0.03, "Sr": 0.02, "Y": 0.0}, "lowest_empty_state_shares": {"O": 0.46, "Si": 0.0, "Hf": 0.54, "Sr": 0.01, "Y": 0.0}, "threshold_shift_V": -0.008, "largest_force_left_eV_per_angstrom": 0.12, "dopants": {"Sr": {"effective_coordination_number": 5.48, "oxygen_bond_angstrom": 2.535, "share_of_its_oxygens_on_Si": 0.56, "share_of_its_oxygens_on_Hf": 0.59}, "Y": {"effective_coordination_number": 5.09, "oxygen_bond_angstrom": 2.247, "share_of_its_oxygens_on_Si": 0.22, "share_of_its_oxygens_on_Hf": 0.67}}, "Si_O_Si_bridges": 43, "oxygens_on_one_Si": 11, "O_O_bonds": 0}, "structure_from_the_learned_potentials": {"cell_angstrom": [10.5, 10.5, 29.0], "elements": "O O Si O Si O Si O O O O Si O Si O O Si O O O O O O Si O O O O Si O O O Si Si Si O O Si O O Si O Si O O Si Si O O Si O Si Si O Si Si O O O O O O O O O O O Si O O Si Si Hf O O Hf O Hf Hf O O O O O O Hf O Hf O O O O O Hf Hf O Hf Hf O O Hf Hf O O Hf Hf Hf O O Hf O Hf O O O O O O Hf Hf O O O Hf O Hf O O O O O O O O O O O O Hf O O O Hf Hf Sr O Y Sr O O O O O Sr O Sr Sr Sr Y O O", "tags": "11100011000100101010111111001111011110100100110001010000101110011011010122222211221222221121222212211121121121211122221212121121112111112112112111111111111111111", "positions_angstrom": [[6.476, 2.179, 10.158], [3.332, 5.896, 9.93], [0.569, 6.15, 10.801], [10.055, 2.446, 8.957], [4.059, 4.326, 6.007], [10.076, 6.903, 7.799], [3.325, 6.515, 11.426], [6.464, 0.608, 18.078], [9.13, 8.247, 5.92], [6.52, 6.773, 7.762], [8.006, 0.011, 5.852], [4.392, 9.096, 10.311], [5.602, 4.932, 5.941], [1.937, 6.441, 5.699], [1.127, 7.298, 9.743], [5.473, 0.71, 6.59], [7.616, 4.958, 12.27], [7.048, 4.171, 7.994], [7.394, 6.673, 12.196], [9.766, 10.467, 7.705], [8.853, 0.449, 10.223], [5.412, 8.016, 9.687], [3.281, 9.801, 9.434], [2.864, 0.897, 9.399], [4.961, 4.08, 9.584], [9.913, 7.082, 11.544], [3.003, 5.303, 5.161], [2.064, 6.485, 7.325], [8.774, 0.205, 11.822], [9.085, 4.749, 12.861], [2.243, 3.528, 9.471], [4.366, 6.093, 12.527], [3.913, 1.186, 6.434], [8.423, 7.649, 11.367], [6.53, 3.731, 9.55], [5.417, 10.166, 11.027], [1.767, 6.276, 11.968], [9.46, 9.825, 6.215], [7.38, 4.556, 10.678], [7.665, 1.368, 8.047], [1.809, 9.397, 5.957], [8.037, 7.738, 9.8], [6.841, 5.403, 6.939], [6.835, 9.361, 7.966], [8.217, 9.126, 12.031], [0.8, 2.91, 10.046], [6.793, 7.977, 8.821], [0.389, 10.054, 5.432], [3.007, 0.001, 5.724], [5.344, 1.364, 11.027], [3.948, 2.685, 5.715], [3.482, 4.484, 9.101], [1.074, 7.456, 8.16], [0.328, 6.162, 5.394], [9.141, 1.09, 8.722], [9.542, 6.713, 6.272], [2.284, 0.45, 12.983], [3.537, 4.511, 7.488], [3.928, 1.643, 10.349], [5.319, 1.714, 12.563], [0.239, 4.676, 10.306], [3.166, 1.264, 7.879], [1.465, 8.93, 7.52], [0.73, 2.643, 11.736], [3.579, 8.195, 11.43], [2.218, 7.992, 5.195], [10.318, 0.151, 12.427], [6.341, 10.41, 16.613], [8.254, 5.712, 6.159], [1.396, 1.225, 9.89], [6.946, 0.243, 7.096], [0.986, 1.336, 12.715], [9.844, 8.824, 23.401], [2.841, 2.326, 21.832], [8.09, 4.73, 23.828], [8.093, 0.916, 22.313], [9.839, 2.329, 21.83], [4.592, 0.916, 22.316], [6.485, 2.358, 14.042], [8.147, 1.529, 20.283], [2.841, 7.574, 21.816], [1.092, 9.968, 23.833], [8.522, 8.263, 18.818], [8.096, 9.973, 23.834], [9.843, 5.047, 22.013], [6.343, 8.825, 23.405], [6.341, 10.301, 22.024], [1.094, 6.162, 22.296], [5.464, 7.423, 18.096], [1.196, 6.12, 20.154], [4.589, 9.972, 23.839], [3.0, 9.113, 18.494], [9.848, 7.575, 21.813], [2.843, 3.58, 23.414], [6.342, 3.583, 23.409], [8.09, 2.287, 23.785], [6.375, 2.093, 19.544], [9.841, 3.581, 23.412], [9.844, 10.301, 22.018], [6.512, 4.303, 13.255], [4.75, 5.3, 18.544], [9.418, 8.259, 16.767], [4.594, 2.285, 23.789], [5.781, 3.937, 19.451], [8.101, 4.29, 16.719], [1.093, 0.915, 22.312], [1.243, 10.254, 18.617], [10.257, 10.064, 17.346], [1.092, 7.526, 23.772], [9.894, 7.164, 19.642], [1.093, 4.724, 23.83], [3.602, 8.323, 16.676], [1.872, 4.824, 15.294], [4.337, 6.4, 20.193], [6.342, 5.048, 22.008], [8.095, 7.532, 23.767], [6.338, 2.327, 21.829], [2.844, 5.045, 22.016], [2.652, 2.361, 19.545], [8.093, 6.165, 22.294], [2.311, 9.004, 15.499], [4.594, 4.729, 23.83], [10.041, 4.289, 16.503], [2.842, 8.823, 23.404], [1.208, 0.992, 20.195], [6.456, 7.09, 16.487], [1.088, 2.282, 23.786], [4.806, 9.937, 16.391], [3.016, 6.572, 17.795], [6.856, 0.712, 15.336], [6.344, 7.578, 21.815], [8.715, 5.501, 19.975], [4.515, 1.364, 20.104], [2.386, 1.295, 17.898], [0.65, 3.464, 19.259], [9.797, 8.724, 14.945], [4.596, 7.531, 23.767], [0.155, 6.962, 17.741], [9.372, 3.469, 19.991], [2.842, 10.299, 22.02], [3.211, 3.992, 18.449], [0.89, 8.672, 19.859], [4.593, 6.164, 22.295], [2.605, 7.474, 19.7], [1.138, 8.645, 13.39], [7.993, 1.158, 12.832], [1.363, 4.998, 17.425], [3.07, 1.092, 15.31], [0.623, 1.989, 14.207], [8.127, 3.209, 18.399], [6.019, 5.105, 16.845], [4.881, 2.673, 15.079], [8.129, 3.088, 15.198], [4.202, 4.89, 14.572], [7.295, 9.017, 16.552], [6.453, 8.971, 19.662], [5.608, 8.214, 13.032], [9.288, 0.655, 15.131], [0.023, 4.085, 14.336], [4.934, 7.344, 15.248], [8.313, 6.396, 16.333]]}, "structure_after_r2SCAN": {"cell_angstrom": [10.5, 10.5, 29.0], "elements": "O O Si O Si O Si O O O O Si O Si O O Si O O O O O O Si O O O O Si O O O Si Si Si O O Si O O Si O Si O O Si Si O O Si O Si Si O Si Si O O O O O O O O O O O Si O O Si Si Hf O O Hf O Hf Hf O O O O O O Hf O Hf O O O O O Hf Hf O Hf Hf O O Hf Hf O O Hf Hf Hf O O Hf O Hf O O O O O O Hf Hf O O O Hf O Hf O O O O O O O O O O O O Hf O O O Hf Hf Sr O Y Sr O O O O O Sr O Sr Sr Sr Y O O", "tags": "11100011000100101010111111001111011110100100110001010000101110011011010122222211221222221121222212211121121121211122221212121121112111112112112111111111111111111", "positions_angstrom": [[6.485, 2.169, 10.16], [3.347, 5.921, 9.817], [0.616, 6.11, 10.757], [10.055, 2.446, 8.957], [4.059, 4.326, 6.007], [10.076, 6.903, 7.799], [3.385, 6.475, 11.328], [6.707, 0.241, 17.769], [9.13, 8.247, 5.92], [6.52, 6.773, 7.762], [8.006, 0.011, 5.852], [4.392, 9.098, 10.316], [5.602, 4.932, 5.941], [1.937, 6.441, 5.699], [1.157, 7.299, 9.739], [5.473, 0.71, 6.59], [7.738, 4.895, 12.2], [7.048, 4.171, 7.994], [7.485, 6.602, 12.174], [9.766, 10.467, 7.705], [8.875, 0.356, 10.153], [5.434, 8.02, 9.719], [3.286, 9.788, 9.425], [2.872, 0.883, 9.394], [4.977, 4.077, 9.6], [9.976, 7.049, 11.496], [3.003, 5.303, 5.161], [2.064, 6.485, 7.325], [8.836, 0.124, 11.736], [9.225, 4.695, 12.727], [2.275, 3.511, 9.476], [4.497, 6.017, 12.329], [3.913, 1.186, 6.434], [8.48, 7.595, 11.332], [6.544, 3.714, 9.536], [5.417, 10.165, 11.032], [1.84, 6.19, 11.9], [9.46, 9.825, 6.215], [7.446, 4.531, 10.619], [7.665, 1.368, 8.047], [1.809, 9.397, 5.957], [8.052, 7.704, 9.777], [6.841, 5.403, 6.939], [6.835, 9.361, 7.966], [8.266, 9.068, 11.997], [0.813, 2.916, 10.015], [6.793, 7.977, 8.821], [0.389, 10.054, 5.432], [3.007, 0.001, 5.724], [5.347, 1.36, 11.024], [3.948, 2.685, 5.715], [3.504, 4.466, 9.086], [1.074, 7.456, 8.16], [0.328, 6.162, 5.394], [9.141, 1.09, 8.722], [9.542, 6.713, 6.272], [2.42, 0.351, 12.657], [3.537, 4.511, 7.488], [3.942, 1.637, 10.326], [5.291, 1.732, 12.562], [0.268, 4.653, 10.238], [3.166, 1.264, 7.879], [1.465, 8.93, 7.52], [0.776, 2.64, 11.717], [3.572, 8.163, 11.406], [2.218, 7.992, 5.195], [10.386, 0.094, 12.304], [6.582, 10.103, 16.283], [8.254, 5.712, 6.159], [1.402, 1.212, 9.889], [6.946, 0.243, 7.096], [1.102, 1.234, 12.546], [10.159, 8.483, 23.035], [3.155, 1.985, 21.467], [8.404, 4.389, 23.462], [8.407, 0.575, 21.947], [10.153, 1.988, 21.464], [4.906, 0.575, 21.95], [6.685, 2.227, 13.943], [8.452, 1.147, 19.928], [3.155, 7.233, 21.45], [1.407, 9.627, 23.467], [8.788, 7.928, 18.501], [8.41, 9.632, 23.468], [10.157, 4.706, 21.648], [6.657, 8.484, 23.039], [6.655, 9.96, 21.658], [1.408, 5.821, 21.93], [5.727, 7.143, 17.74], [1.514, 5.792, 19.779], [4.903, 9.631, 23.473], [3.29, 8.808, 18.149], [10.162, 7.234, 21.448], [3.157, 3.239, 23.048], [6.656, 3.242, 23.043], [8.404, 1.946, 23.419], [6.692, 1.765, 19.193], [10.155, 3.24, 23.046], [10.158, 9.96, 21.652], [6.67, 4.201, 13.193], [5.033, 4.969, 18.2], [9.657, 7.976, 16.437], [4.908, 1.944, 23.424], [6.049, 3.601, 19.111], [8.379, 4.052, 16.501], [1.407, 0.574, 21.946], [1.528, 9.935, 18.275], [10.469, 9.788, 17.094], [1.406, 7.185, 23.406], [10.205, 6.852, 19.272], [1.407, 4.383, 23.464], [3.844, 8.033, 16.321], [2.08, 4.553, 15.013], [4.656, 6.079, 19.84], [6.657, 4.707, 21.642], [8.409, 7.191, 23.401], [6.652, 1.986, 21.463], [3.158, 4.704, 21.65], [2.99, 2.014, 19.18], [8.407, 5.824, 21.928], [2.576, 8.771, 15.148], [4.908, 4.388, 23.464], [10.304, 4.019, 16.306], [3.156, 8.482, 23.038], [1.527, 0.663, 19.842], [6.713, 6.783, 16.14], [1.402, 1.94, 23.42], [5.062, 9.637, 15.97], [3.309, 6.264, 17.447], [7.109, 0.497, 15.082], [6.659, 7.237, 21.449], [9.065, 5.145, 19.57], [4.823, 1.015, 19.753], [2.684, 0.965, 17.539], [0.956, 3.11, 18.923], [10.038, 8.541, 14.656], [4.91, 7.19, 23.401], [0.457, 6.704, 17.376], [9.695, 3.108, 19.646], [3.156, 9.958, 21.654], [3.493, 3.676, 18.125], [1.198, 8.348, 19.519], [4.907, 5.823, 21.929], [2.918, 7.16, 19.34], [1.31, 8.572, 13.065], [8.042, 1.13, 12.657], [1.649, 4.696, 17.148], [3.337, 0.913, 15.0], [0.849, 1.783, 14.093], [8.392, 2.84, 18.099], [6.334, 4.827, 16.57], [5.159, 2.512, 15.099], [8.411, 2.898, 14.956], [4.362, 4.641, 14.261], [7.538, 8.724, 16.194], [6.715, 8.648, 19.316], [5.696, 8.146, 12.915], [9.538, 0.471, 15.028], [0.204, 3.885, 14.097], [5.134, 7.012, 14.97], [8.593, 6.134, 16.015]]}, "run_times": ["melt and quench of 2 cells with the learned potential PET-MAD, 64 runs (161 atoms): 2,506 to 7,075 s each on 4 vCPUs (AMD EPYC, Intel Xeon).", "r²SCAN relaxation, 128 runs (161 atoms): 135 to 1,122 s each on 16 vCPUs (AMD EPYC, Intel Xeon).", "HSE06 single point, 4 runs (161 atoms): 545 to 1,214 s each on 16 vCPUs (AMD EPYC, Intel Xeon)."]}